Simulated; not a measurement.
{"formula": "Ir7Zn5B3", "space_group": "Pmma", "property": "relaxed structure and formation energy", "method": {"name": "r²SCAN", "program": "our DFT code", "known_error": "On alloys and other crystals with few anions or none in our tests, it missed measured formation enthalpies by 0.05 eV per atom and volumes by 1.5% on average. Its competing phases and elements may have used one too. Put on one zero, their energies agreed within 0.13 meV per atom in nine of ten, but about one magnetic run in fifty ended in another state."}, "notes": ["A learned potential took the relaxation's first steps, and DFT finished it. No distortion of lower symmetry was looked for, except any that an order of spins or orbitals brings, so the crystal may be unstable against one.", "The values with spin–orbit coupling rest on a further run, with no atom moved. All the others leave it out. In our tests on six compounds, our DFT code and VASP differed by 0.01 eV per atom on average in the coupling's effect on the formation energy.", "The hull is built from a list of measured and predicted phases of these elements, in the same method. Most of those were relaxed by a learned potential and then loosely by DFT, which in a few left the potential's cell as it was.", "In our tests the cohesive energies of 22 transition metals missed by 0.4 eV per atom on average, and a compound carries its elements' errors in proportion.", "The states at the Fermi level are averaged over about 0.1 eV.", "A label such as Ir1 counts that element's sites, in the structure's order.", "The formation energy is relative to fcc Ir, hcp Zn and α-rhombohedral B.", "The relaxed crystal is itself among the listed phases, one from the Materials Project."], "caution": "Some of these results are doubtful; see the notes after them.", "values": {"formation_energy_eV_per_atom": -0.318, "energy_above_hull_meV_per_atom": 0, "cohesive_energy_eV_per_atom": 5.37, "band_gap_eV": 0.0, "states_at_fermi_level_per_eV_per_atom": 0.26, "unenhanced_sommerfeld_coefficient_mJ_per_K2_per_mol_of_atoms": 0.62, "density_g_per_cm3": 15.17, "volume_Å3_per_atom": 12.44, "magnetic_order": "none", "formation_energy_with_spin_orbit_eV_per_atom": -0.297, "band_gap_with_spin_orbit_eV": 0.0, "states_at_fermi_level_with_spin_orbit_per_eV_per_atom": 0.29, "dimensions_of_bonding": 3, "is_polar": false, "nearest_neighbours_Å": {"Ir–B": 2.12, "Zn–B": 2.53, "Ir–Zn": 2.59, "Zn–Zn": 2.63}, "neighbours": {"Ir1 and Ir2": "4 B at 2.20 to 2.22 Å, 4 Zn at 2.73 to 2.85 Å and 6 Ir at 2.76 to 2.99 Å", "Ir3": "2 B at 2.21 Å (80° apart), 8 Zn (4 at 2.71 and 4 at 2.74 Å) and 4 Ir (2 at 2.85 and 2 at 2.92 Å)", "Ir4": "2 B at 2.12 Å (84° apart), 6 Zn (2 at 2.59, 2 at 2.62 and 2 at 2.88 Å) and 5 Ir at 2.76 to 2.99 Å", "Ir5": "2 B at 2.18 Å (81° apart), 6 Zn (2 at 2.63 and 4 at 2.67 Å) and 6 Ir at 2.81 to 2.92 Å", "Zn1": "8 Ir (4 at 2.59 and 4 at 2.67 Å), 1 B at 2.64 Å and 2 Zn at 2.85 Å [2 more B at 2.98 Å]", "Zn2": "1 B at 2.53 Å, 8 Ir at 2.62 to 2.71 Å and 3 Zn (1 at 2.63 and 2 at 2.85 Å)", "Zn3": "4 Zn (1 at 2.63, 1 at 2.64 and 2 at 2.85 Å), 8 Ir at 2.73 to 2.88 Å and 2 B at 2.87 and 2.91 Å", "B1": "6 Ir (4 at 2.18 and 2 at 2.21 Å) and 3 Zn (2 at 2.53 and 1 at 2.64 Å)", "B2": "6 Ir (2 at 2.12, 2 at 2.20 and 2 at 2.22 Å) and 3 Zn (1 at 2.87, 1 at 2.91 and 1 at 2.98 Å) [BIr₆ trigonal prism]"}, "lowest_mixture_of_other_formulas": [{"formula": "Ir11Zn6B5", "space_group": "Pmm2", "share_of_atoms": 0.763, "formation_energy_eV_per_atom": -0.313, "structure_is_from": "the Materials Project"}, {"formula": "Ir2Zn2B", "space_group": "Cmcm", "share_of_atoms": 0.133, "formation_energy_eV_per_atom": -0.334, "structure_is_from": "the Materials Project"}, {"formula": "Ir4Zn9", "space_group": "I4/mmm", "share_of_atoms": 0.104, "formation_energy_eV_per_atom": -0.305, "structure_is_from": "our own calculations"}], "energy_above_that_mixture_meV_per_atom": -3}, "structure": {"cell": {"a": 11.151, "b": 2.847, "c": 11.759}, "sites": [["Ir", "2a", 0, 0, 0], ["Ir", "2e", 0.25, 0, 0.0237], ["Ir", "2e", 0.25, 0, 0.6809], ["Ir", "4i", 0.0813, 0, 0.2218], ["Ir", "4i", 0.1241, 0, 0.4628], ["Zn", "2f", 0.25, 0.5, 0.3126], ["Zn", "4j", 0.0485, 0.5, 0.6368], ["Zn", "4j", 0.1316, 0.5, 0.8459], ["B", "2f", 0.25, 0.5, 0.5371], ["B", "4j", 0.1177, 0.5, 0.0926]], "relaxed_in": "r²SCAN", "before_relaxation": {"source": "a calculated one from the Materials Project", "space_group": "Pmma", "cell": {"a": 11.171, "b": 2.851, "c": 11.789}, "sites": [["Ir", "2a", 0, 0, 0], ["Ir", "2e", 0.25, 0, 0.0233], ["Ir", "2e", 0.25, 0, 0.68], ["Ir", "4i", 0.0801, 0, 0.2221], ["Ir", "4i", 0.1243, 0, 0.4614], ["Zn", "2f", 0.25, 0.5, 0.3107], ["Zn", "4j", 0.0492, 0.5, 0.6357], ["Zn", "4j", 0.1321, 0.5, 0.8454], ["B", "2f", 0.25, 0.5, 0.5362], ["B", "4j", 0.1175, 0.5, 0.0923]]}}, "notes_on_the_results": {"notes": ["Learned potentials relaxed some other structures of this formula and put them higher, and DFT didn't calculate them, so one may still be lower.", "No lower state came from starting with parallel spins."]}, "run_times": {"relaxation_and_ground_state": ["The learned potential PET-MAD, first guess at the structure, which DFT may not use (30 atoms): 11 s on 4 vCPUs (AMD EPYC).", "Our DFT code, r²SCAN single point (30 atoms, 28 k-points, spin-polarised): 79 s on 4 vCPUs (AMD EPYC).", "Our DFT code, r²SCAN single point, 4 runs (30 atoms): from 14 s (108 k-points, light settings) to 31 s (234 k-points) on 16 vCPUs (AMD EPYC), summing to 87 s.", "Our DFT code, r²SCAN relaxation (30 atoms, 126 k-points, 5 steps): 33 s on 16 vCPUs (AMD EPYC).", "Our DFT code, r²SCAN single point with band energies (30 atoms, 126 k-points, bands at 133 k-points): 47 s on 16 vCPUs (AMD EPYC).", "Our DFT code, r²SCAN single point with density of states (30 atoms, 48 k-points, 384-point k-mesh for the density of states): 26 s on 16 vCPUs (AMD EPYC).", "Our DFT code, r²SCAN+SOC single point with density of states (30 atoms, 48 k-points, 384-point k-mesh for the density of states): 2.3 min on 16 vCPUs (AMD EPYC).", "Together these used 95 vCPU-minutes."]}}